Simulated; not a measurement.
{"formula": "Na2SeF6", "space_group": "P-31m", "property": "orbital make-up of the electronic states", "method": {"name": "r²SCAN, with Löwdin's projections of the states", "program": "our DFT code", "known_error": "In our tests on 61 crystals, our DFT code and VASP agreed within 0.05 eV on a centre and 1 point on a share nine times in ten, but another choice of orbitals often changes a share by 10 to 60% of itself, and typically moves a centre by 0.1 eV, or by 0.3 for an early metal's d and 0.7 for a metal's p."}, "notes": ["Our DFT code projects the states on free atoms' orbitals, made orthogonal by Löwdin's method, and our own script averages over energy, so counts and shares are approximate.", "A shell's centre is the mean energy of the middle 80% of its filled states, over all its element's atoms, and its marks are the means around their 10% and 90% points. Its count includes its share of the bonds, so a formally empty shell has one too.", "What a shell has below the lowest energy that is counted, as in the 2s bands of N, O and F, is left out, so its count can be short.", "Energies are from the valence-band top, and states are counted down to −12 eV. A shell may have gaps between its marks, so its centre is a mean and needn't be a level. Weight in a distant band can pull a mark far out, and the centre too.", "The shares of the highest filled and the lowest empty state are means over any states that are degenerate with them. Those within 0.3 eV can differ, since a flatter band nearby can outweigh that state.", "The rest of the states lies in shells that aren't named, such as most elements' outer s, or in no orbital, as between the atoms. Most metals' empty p shells aren't projected on, so their neighbours' counts and shares take in part of that weight.", "These states are calculated without spin–orbit coupling, which would split Se 4p.", "The remaining notes are on the crystal's structure and ground state.", "The gap of a halide in r²SCAN is typically 25 to 35% too narrow, by our tests."], "structure": {"cell": {"a": 5.445, "c": 4.664}, "sites": [["Na", "2c", "1/3", "2/3", 0], ["Se", "1b", 0, 0, 0.5], ["F", "6k", 0.2952, 0, 0.2639]], "relaxed_in": "r²SCAN", "starting_structure": "a calculated one, made by putting other elements into a structure from the Materials Project or the Crystallography Open Database and relaxing it with the learned potential PET-OMat"}, "values": {"filled_shells": {"Se 4p": {"electrons_per_atom": 1.6, "centre_eV": -6.23, "lower_mark_eV": -6.4, "upper_mark_eV": -6.1}, "F 2p": {"electrons_per_atom": 5.5, "centre_eV": -3.16, "lower_mark_eV": -5.5, "upper_mark_eV": -2.0}}, "shares_within_0.3_eV_of_the_valence_band_top_percent": {"F 2p": 74, "the rest": 26}, "shares_within_0.3_eV_of_the_conduction_band_bottom_percent": {"Se 4p": 58, "F 2p": 28, "the rest": 14}, "shares_of_the_highest_filled_state_percent": {"F 2p": 75, "the rest": 25}, "shares_of_the_lowest_empty_state_percent": {"Se 4p": 55, "F 2p": 26, "the rest": 19}}, "ground_state": {"method": "r²SCAN", "program": "our DFT code", "energy_above_hull_meV_per_atom": 51, "magnetic_order": "none"}, "notes_on_the_results": {"notes": ["The remaining notes are on the crystal's structure and ground state.", "Another structure of this formula, one from OQMD in space group P4_2/mnm, lies 16 meV per atom below the crystal."]}, "run_times": {"this_property": ["Our DFT code, r²SCAN single point with density of states (9 atoms, 6×6×6 k-mesh, 12×12×12 k-mesh for the density of states): 9 s on 16 vCPUs (Intel Xeon)."]}}